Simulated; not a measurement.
{"formula": "MnOF", "space_group": "P4_12_12", "property": "relaxed structure and formation energy", "method": {"name": "r²SCAN+U (U = 1.7 eV on Mn)", "program": "dft", "known_error": "On oxides and halides with a U in our tests, it missed measured formation enthalpies by 0.03 eV per atom and volumes by 1% on average. Its competing phases and elements may have used any of our builds. Put on one zero, their energies agreed within 0.13 meV per atom in nine of ten, but about one magnetic run in fifty ended in another state."}, "notes": ["A learned potential took the relaxation's first steps, and DFT finished it. No distortion of lower symmetry was looked for, except any that an order of spins or orbitals brings, so the crystal may be unstable against one.", "The hull is built from a list of measured and predicted phases of these elements, in the same method. Most of those were relaxed by a learned potential and then loosely by DFT, which in a few left the potential's cell as it was.", "The energies of the metals with a U, and of O₂, F₂ and Cl₂, each have a shift that is fitted to measured formation enthalpies.", "In our tests on fluorides of Cr and Co, the method favoured the metal's higher valence by about 0.2 eV per metal atom, which bears on the energy above the hull.", "The formation energy is relative to Mn's fitted energy, O₂'s fitted energy and F₂'s fitted energy.", "The relaxed crystal is itself among the listed phases, one from the Materials Project.", "In our tests on oxides, the gap in r²SCAN with a U missed measured ones by 0.5 eV on average, and was about as often too wide as too narrow.", "r²SCAN+U can choose the wrong magnetic order, or give one to a crystal that really has none."], "caution": "Some of these results are doubtful; see the notes after them.", "values": {"formation_energy_eV_per_atom": -2.377, "energy_above_hull_meV_per_atom": 17, "band_gap_eV": 0.6, "gap_is_direct": true, "least_direct_gap_eV": 0.6, "density_g_per_cm3": 4.62, "volume_Å3_per_atom": 10.77, "magnetic_order": "ferromagnetic", "kind_of_order_is_decided_in_this_method": true, "net_moment_μB_per_formula_unit": 4.0, "dimensions_of_bonding": 3, "is_polar": false, "nearest_neighbours_Å": {"Mn–O": 1.91, "Mn–F": 1.95}, "neighbours": {"Mn": "3 O (1 at 1.91 and 2 at 1.93 Å) and 3 F (1 at 1.95 and 2 at 2.14 Å) [MnO₃F₃ octahedron, angles 79 to 100°]", "O": "3 Mn (1 at 1.91 and 2 at 1.93 Å)", "F": "3 Mn (1 at 1.95 and 2 at 2.14 Å)"}, "shortest_distances_of_other_pairs_Å": {"Mn–Mn": 3.12}, "lowest_mixture_of_other_formulas": [{"formula": "MnF2", "space_group": "P4_2/mnm", "share_of_atoms": 0.5, "formation_energy_eV_per_atom": -2.953, "structure_is_from": "the Materials Project"}, {"formula": "MnO2", "space_group": "P4_2/mnm", "share_of_atoms": 0.5, "formation_energy_eV_per_atom": -1.836, "structure_is_from": "the Materials Project"}], "energy_above_that_mixture_meV_per_atom": 17}, "structure": {"cell": {"a": 4.566, "c": 6.199}, "sites": [["Mn", "4a", 0.029, 0.029, 0], ["O", "4a", 0.324, 0.324, 0], ["F", "4a", 0.727, 0.727, 0]], "relaxed_in": "r²SCAN+U (U = 1.7 eV on Mn)", "before_relaxation": {"source": "a calculated one from the Alexandria database", "space_group": "P4_12_12", "cell": {"a": 4.644, "c": 6.286}, "sites": [["Mn", "4a", 0.028, 0.028, 0], ["O", "4a", 0.3239, 0.3239, 0], ["F", "4a", 0.7246, 0.7246, 0]]}}, "notes_on_the_results": {"notes": ["Through its 3 O and 3 F, Mn shares edges with 2 Mn, and corners with 8 Mn (Mn–O/F–Mn 126 to 133°).", "Another structure of this formula, one from the Materials Project in space group Cmmm, lies 4 meV per atom below the crystal, which counts as a tie, and its volume is about 4% larger.", "The gap depends on the magnetic order: on the k-points of the final runs in r²SCAN+U, an order with opposed spins at +11.0 meV per Mn has a gap about 0.5 eV wider than the given order's.", "Occupations of the d shells' natural orbitals, out of 1 for each spin, with U = 1.7 eV on Mn: Mn, majority 0.99 × 3, 0.98, 0.48 and minority 0.22, 0.11, 0.10, 0.05, 0.04.", "The electrons with a U may settle in several states, and this is the lowest that a search found in this cell.", "The band gap is direct, at Γ. Both edges of the gap belong to the majority spin."]}, "run_times": {"relaxation_and_ground_state": ["The learned potential PET-OMat, first guess at the structure, which DFT may not use (12 atoms): 12 s on 4 vCPUs (AMD EPYC).", "r²SCAN+U single point, 13 runs (12 atoms, spin-polarised): from 9 s (36 k-points, light settings) to 32 s (294 k-points) on 4 vCPUs, summing to 4.1 min.", "r²SCAN+U single point, 12 runs (spin-polarised): from 9 s (24 atoms, 96 k-points, light settings) to 61 s (48 atoms, 80 k-points) on 16 vCPUs (AMD EPYC), summing to 4.0 min.", "r²SCAN+U search for the lowest filling of the orbitals, 2 runs (12 atoms, 32 k-points, spin-polarised, light settings): 11 s each on 4 vCPUs (AMD EPYC).", "r²SCAN+U relaxation, 4 runs (spin-polarised): from 12 s (12 atoms, 150 k-points, 6 steps) to 45 s (48 atoms, 48 k-points, 5 steps) on 16 vCPUs (AMD EPYC), summing to 97 s.", "r²SCAN+U single point with band energies (12 atoms, 320 k-points, bands at 100 k-points, spin-polarised): 16 s on 16 vCPUs (AMD EPYC).", "r²SCAN+U single point with band energies (12 atoms, 320 k-points, bands at 3 k-points, spin-polarised): 27 s on 4 vCPUs (AMD EPYC).", "Together these used 1.9 vCPU-hours."]}}